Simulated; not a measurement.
{"formula": "Dy2O3", "space_group": "P-3m1", "property": "point defect", "of": {"defect": "O vacancy", "site": ["O", "1a", 0, 0, 0]}, "method": {"name": "DD-RSH-CAM supercell at one k-point, with the atoms held where r²SCAN left them after a search in PBEsol, and corrected for its size", "program": "VASP 6.6.1, with our DFT code for the band gap and the permittivities, and pydefect 0.10.1 for the correction", "known_error": "Seven anion vacancies' levels were 0.2 eV from measured ones on average."}, "notes": ["Only the nearest neighbours are listed, so longer bonds may be left out.", "In our tests on nine oxides of Zn, Cd or main-group metals, DD-RSH-CAM's gap was always wider than the measured one, by 0.7 eV on average. So this gap may be too wide, and levels may lie nearer one edge or both than is given.", "The remaining notes are on the crystal's structure and ground state.", "Dy is calculated as trivalent, with its 4f electrons held in the core, so their moment and levels are left out. Its PAW file is pslibrary's, regenerated with an added f projector that was set by agreement with VASP.", "The gap in r²SCAN is usually too narrow, but the 4f levels that are left out, above all Pr's and Tb's, can really lie inside a wide gap, and make the real one narrower still."], "caution": "Some of these results are doubtful; see the notes after them.", "values": {"host_band_gap_eV": 6.96, "stable_charges": [2, 0], "further_charges_may_be_stable": true, "transition_levels": [{"charges": "+2/0", "above_valence_band_eV": 5.24, "below_conduction_band_eV": 1.71}]}, "structure": {"cell": {"a": 3.656, "c": 5.808}, "sites": [["Dy", "2d", "1/3", "2/3", 0.2491], ["O", "1a", 0, 0, 0], ["O", "2d", "1/3", "2/3", 0.6459]], "relaxed_in": "r²SCAN", "starting_structure": "a calculated one from the Open Quantum Materials Database"}, "ground_state": {"method": "r²SCAN", "program": "our DFT code", "energy_above_hull_meV_per_atom": 44, "magnetic_order_without_4f_moments": "none"}, "notes_on_the_results": {"notes": ["Charges from +2 to 0 were calculated, in a supercell of 70 atoms whose images lie 9.7 Å apart. There, at one mean-value k-point, away from Γ, VASP relaxed eight defect structures with PBEsol, and then, with r²SCAN, the best at each charge that the defect held. A relaxation stops, often at its first step in the second functional, once it is predicted to gain under 4 meV more in the first or 8 meV in the second, and that gain is counted. One that runs out of steps may have up to 50 meV left. The size correction (after Kumagai and Oba) uses a static permittivity of 18.4 to 18.8 by axis. Of two sites it is on the one that is lowest at a charge of +2, by 0.68 eV in PBEsol. Its other charges were started only there, and on another site its levels may differ.", "VASP then ran DD-RSH-CAM on three of the defect's structures and on the perfect cell, with the atoms held. Those are the states that were stable in r²SCAN or might become so, and the hybrid hasn't tested any other charge. The valence-band top is the perfect cell's highest level, moved by r²SCAN's step from its k-point to the true top, and the gap of 7.0 eV is DD-RSH-CAM's by our DFT code. The 4f electrons of Dy are held in the core, so any band edge, level or trapping that they would bring is left out. DD-RSH-CAM's share of exact exchange falls from 100% at short range to 24% at long range, which is the inverse of the crystal's electronic permittivity, and is half way between at 0.3 Å.", "As the Fermi level rises through the gap, the defect's charge goes from +2 to 0. (+2/0) lies 5.24 eV above the valence-band top and 1.71 eV below the conduction-band bottom. It takes more than one electron at once (negative U), and there the charge +1 lies 0.61 eV higher. No negative state was found to be stable in the gap.", "Counting from the valence-band top, the study from r²SCAN's energies, in HSE06's gap of 5.7 eV, has (+2/0) at 4.17 eV. That puts (+2/0) 1.58 eV below HSE06's conduction-band bottom.", "At a charge of +2, one O atom nearby moves 1.0 Å towards the site, and then has 4 Dy at 2.18 to 2.35 Å, while 7 other O atoms move 0.5 to 1.0 Å. At a charge of 0, its 6 nearest Dy (at first 2.56 Å away) move about 0.05 Å outwards, and its 6 nearest O (at first 2.95 Å away) move by under 0.05 Å on average.", "No run was made at a negative charge, since the search stops where PBEsol shows no level of the defect's own for more electrons, so such a state isn't ruled out.", "The remaining notes are on the crystal's structure and ground state.", "The crystal lies 44 meV per atom above another structure of this formula, one from the Materials Project in space group Ia-3."]}, "run_times": {"this_property": ["Our DFT code, r²SCAN DFPT permittivity and Born charges with their ground state (5 atoms, 196 k-points, 256-point k-mesh for the field's response in a reduced basis, 864-point k-mesh for the sum of the electric susceptibility): 68 s on 4 vCPUs (AMD EPYC).", "Our DFT code, RPA@r²SCAN dielectric matrix at one q-point with its ground state (5 atoms, 9 k-points, 603 empty bands, 150 eV screening cutoff): 6 s on 4 vCPUs (AMD EPYC).", "Our DFT code, DD-RSH-CAM single point (5 atoms, 100 k-points): 11 s on 16 vCPUs (AMD EPYC).", "Our DFT code, DD-RSH-CAM's screened stand-in single point with band energies (5 atoms, 100 k-points, bands at 3 k-points): 26 s on 16 vCPUs (AMD EPYC).", "Our DFT code, r²SCAN single point (5 atoms, 196 k-points): 5 s on 4 vCPUs (AMD EPYC).", "Our DFT code, HSE06 single point with band energies (5 atoms, 100 k-points, bands at 3 k-points): 19 s on 16 vCPUs (AMD EPYC).", "Our DFT code, r²SCAN single point with band energies (5 atoms, 320 k-points, bands at 4 k-points): 5 s on 4 vCPUs (AMD EPYC).", "Our DFT code, r²SCAN DFPT Γ-point phonons, permittivity and Born charges with their ground state (5 atoms, 196 k-points, 256-point k-mesh for the field's response in a reduced basis, 864-point k-mesh for the sum of the electric susceptibility): 90 s on 4 vCPUs (AMD EPYC).", "pydefect, finite-size charge corrections, 9 runs: 2 to 3 s each on 4 vCPUs, summing to 21 s.", "Its runs, timed or not, include those on the perfect crystal, and the semilocal search for the defect's structures."]}}